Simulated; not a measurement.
{"formula": "Ba4La3F17", "space_group": "P1", "property": "point defect", "of": {"defect": "Zr on La's site", "site": ["La", "1a", 0.1969, 0.8938, 0.3498]}, "method": {"name": "r²SCAN supercell at one k-point, searched from several starting structures in PBEsol, relaxed in VASP, given its energies by single points in our DFT code, corrected for its size, and set against HSE06's band edges", "program": "VASP 6.6.1 for the supercells' structures, with our DFT code for their energies, our DFT code for the band edges and the permittivity, and pydefect 0.10.1 for the correction", "known_error": "Twenty donors' levels were 0.15 eV from measured ones on average, but the seven deeper than 0.1 eV were 0.4 off and the worst 1.4; formation energies were 0.5 eV off for Schottky and Frenkel pairs, nearly all in halides, and a like calculation of neutral oxygen vacancies was 0.8 eV off. All those tests but the oxygen vacancies' had VASP's energies for the supercells, and not our DFT code's. The cells weren't relaxed again in our DFT code, which would usually change the energies only slightly. A capture's relaxation and emission peak are more sensitive to that."}, "notes": ["The remaining notes are on the crystal's structure and ground state.", "The gap of a halide in r²SCAN is typically 25 to 35% too narrow, by our tests."], "caution": "Some of these results are doubtful; see the notes after them.", "values": {"host_band_gap_eV": 8.28, "stable_charges": null, "transition_levels": [{"charges": "+1/0", "above_valence_band_eV": 6.42, "below_conduction_band_eV": 1.86}, {"charges": "0/-1", "above_valence_band_eV": null, "below_conduction_band_eV": null}, {"charges": "-1/-2", "above_valence_band_eV": null, "below_conduction_band_eV": null}, {"charges": "-2/-3", "above_valence_band_eV": 7.76, "below_conduction_band_eV": 0.52}], "formation_energy_with_fermi_level_at_valence_band_top_eV": {"+1": -5.67, "0": 0.75, "-1": null, "-2": 15.43, "-3": 23.19}, "formation_energy_with_fermi_level_in_mid_gap_eV": -1.53, "growth_for_these_energies": {"favours_the_defect": "most", "chemical_potentials_from_elements_at_0_K_eV": {"Zr": 0.0, "La": -2.21}, "in_equilibrium_with": ["elemental Zr", "solid LaF₃ from the Materials Project", "solid Ba₂ZrF₈ from the Materials Project"]}, "unpaired_electrons": {"+1": 0, "0": 1, "-1": 0, "-2": 1, "-3": null}, "capture_of_a_carrier": {"charge_before": 0, "captures": "hole", "zero_phonon_line_eV": 6.42, "relaxation_energy_eV": 1.69, "mean_phonon_energy_meV": 50, "huang_rhys_factor": null, "classical_barrier_to_nonradiative_capture_eV": null, "emission_peak_if_radiative_eV": 4.73, "emission_width_at_300_K_eV": 0.79}}, "structure": {"cell": {"a": 9.575, "b": 9.58, "c": 9.618, "alpha": 73.19, "beta": 72.69, "gamma": 72.92}, "sites": [["Ba", "1a", 0, 0, 0], ["Ba", "1a", 0.0385, 0.6337, 0.7905], ["Ba", "1a", 0.4296, 0.8388, 0.6953], ["Ba", "1a", 0.4717, 0.473, 0.4725], ["Ba", "1a", 0.6248, 0.7884, 0.0478], ["Ba", "1a", 0.6755, 0.4254, 0.8497], ["Ba", "1a", 0.7802, 0.0441, 0.6344], ["Ba", "1a", 0.8422, 0.6804, 0.425], ["La", "1a", 0.1157, 0.2763, 0.5822], ["La", "1a", 0.1969, 0.8938, 0.3498], ["La", "1a", 0.2624, 0.5638, 0.1227], ["La", "1a", 0.3387, 0.2129, 0.9074], ["La", "1a", 0.5791, 0.1249, 0.2713], ["La", "1a", 0.9097, 0.3534, 0.1942], ["F", "1a", 0.0092, 0.5758, 0.116], ["F", "1a", 0.0648, 0.2899, 0.9604], ["F", "1a", 0.0849, 0.7787, 0.2252], ["F", "1a", 0.1178, 0.0472, 0.5296], ["F", "1a", 0.1815, 0.4914, 0.3946], ["F", "1a", 0.1888, 0.762, 0.9057], ["F", "1a", 0.2053, 0.3045, 0.1642], ["F", "1a", 0.2261, 0.0891, 0.7778], ["F", "1a", 0.2441, 0.3903, 0.6911], ["F", "1a", 0.2735, 0.992, 0.0828], ["F", "1a", 0.2805, 0.7198, 0.5664], ["F", "1a", 0.3502, 0.4618, 0.9009], ["F", "1a", 0.3792, 0.6889, 0.2481], ["F", "1a", 0.3842, 0.199, 0.4781], ["F", "1a", 0.4348, 0.9413, 0.3254], ["F", "1a", 0.4749, 0.6575, 0.9536], ["F", "1a", 0.4844, 0.3915, 0.19], ["F", "1a", 0.518, -0.0018, 0.8255], ["F", "1a", 0.541, 0.149, 0.03], ["F", "1a", 0.5613, 0.2816, 0.7122], ["F", "1a", 0.5984, 0.5975, 0.5995], ["F", "1a", 0.6526, 0.9442, 0.4826], ["F", "1a", 0.6977, 0.2483, 0.3842], ["F", "1a", 0.7101, 0.566, 0.2821], ["F", "1a", 0.7242, 0.748, 0.7438], ["F", "1a", 0.7579, 0.9072, 0.1907], ["F", "1a", 0.7814, 0.2275, 0.0888], ["F", "1a", 0.8076, 0.5287, 0.9924], ["F", "1a", 0.8703, 0.8792, 0.8751], ["F", "1a", 0.8996, 0.1917, 0.7596], ["F", "1a", 0.9351, 0.4864, 0.6631], ["F", "1a", 0.9318, 0.3595, 0.4335], ["F", "1a", 0.9867, 0.0822, 0.2741], ["F", "1a", 0.9857, 0.8138, 0.5294]], "relaxed_in": "r²SCAN", "starting_structure": "a guess, made by putting other elements into another crystal's structure, and relaxing or resizing it with learned potentials"}, "ground_state": {"method": "r²SCAN", "program": "our DFT code", "energy_above_hull_meV_per_atom": 0, "magnetic_order": "none"}, "notes_on_the_results": {"notes": ["Charges from +1 to −3 were calculated, in a supercell of 48 atoms whose images lie 9.6 Å apart. There, at one mean-value k-point, away from Γ, VASP relaxed 22 defect structures with PBEsol, and then, with r²SCAN, the best at each charge that the defect held. A relaxation stops, often at its first step in the second functional, once it is predicted to gain under 4 meV more in the first or 8 meV in the second, and that gain is counted. One that runs out of steps may have up to 50 meV left. The size correction (after Kumagai and Oba) uses a static permittivity of 13.8 to 17.8 by axis. Of three sites it is on the one that is lowest at a charge of +1, by 0.06 and 0.42 eV in PBEsol. Its other charges were started only there, and on another site its levels may differ. Of the six sites that La has, only three were calculated.", "Aligned by the mean electrostatic potential, HSE06's valence-band top lies 1.00 eV below r²SCAN's, and its conduction-band bottom 0.62 eV above r²SCAN's, whose gap is 6.66 eV with the supercell's settings. Unless it is said below, a deep level stays put while those edges move, so its depth changes by that edge's shift.", "The formation energies and levels are from single points in our DFT code with r²SCAN, at the same k-point, on the structures that VASP relaxed: the perfect cell's and the defect's at charges of +1, 0, −1, −2 and −3. The elements' energies are our DFT code's too, as the chemical potentials are. The structures, the spins, the orbitals that decide which states count and the relaxation that follows a capture are VASP's. So are r²SCAN's own gap and band edges above, and the energy by which the perfect crystal traps a carrier, which therefore compares only roughly with the energies here.", "At a charge of +1, it has 8 F at 2.11 to 2.17 Å, where La had 8 F at 2.38 to 2.46 Å. At a charge of 0, with one unpaired electron and 93% of the atoms' spin on one Zr, it has 8 F at 2.21 to 2.27 Å, where La had 8 F at 2.38 to 2.46 Å. At a charge of −2, with one unpaired electron and 84% of the atoms' spin on one Zr, it has 6 F at 2.18 to 2.44 Å, where La had 8 F at 2.38 to 2.46 Å (of which 2 F are now 2.99 to 3.17 Å away), and lies 0.7 Å off the site. At a charge of −3, with two unpaired electrons and 72% of the atoms' spin on one Zr, it has 5 F at 2.22 to 2.36 Å, where La had 8 F at 2.38 to 2.46 Å (of which 3 F are now 3.07 to 3.43 Å away), and lies 1.0 Å off the site.", "At a charge of 0 the defect can capture a hole from the valence-band top, which frees 6.42 eV. The atoms then move, by 2.7 amu^½ Å in mass-weighted distance, and give 1.69 eV to phonons, so the emission peaks at 4.73 eV. Of that relaxation, 0.73 eV is the correction for the cell's size, mostly for the ions' polarisation beyond it. The motion and its forces are only those within the cell. By the forces that set off that motion, the phonons' mean energy is 50 meV. That makes the band 0.69 eV wide at half its height in the cold, and 0.79 eV at 300 K. The classical barrier to capture and the Huang–Rhys factor are too sensitive to the small forces that were left on the initial structure to be given. Any error in HSE06's gap passes into these energies. Stiff modes rule the phonons' mean energy, so a Huang–Rhys factor made from it would be a lower bound. This isn't the light of a transition within Zr's own d or f shells, which wasn't calculated. The hole is taken from its band's edge, though by this method it first traps itself in this crystal, by 1.97 eV, which would lower the zero-phonon line by as much. In our tests in GaN, this method's emission peaks were 0.15 to 0.9 eV too low.", "Where Zr has a partly filled d or f shell, its levels are less sure, since r²SCAN misplaces such a shell. The spin isn't settled, since with no unpaired electrons the charge of −3 lies only about 0.12 eV higher than with two. Much of the conduction-band bottom lies on La, whose 4f levels r²SCAN misplaces, so the defect's levels are less sure than usual.", "The closed shell at a charge of −1 came out unstable beside a stable open one, from whose structure it wasn't started. So a lower form or spin of it may have been missed, and its energy and levels aren't settled.", "These numbers aren't settled, and are only for information. The charges that came out stable are +1, 0, −2 and −3. With the Fermi level at the valence-band top, the formation energy came out at 8.23 eV at a charge of −1. Counted from the valence-band top, the runs put the level (0/−2) at 7.34 eV.", "F₂ is taken as no richer than at 1000 K and 1 bar, and all else is at 0 K. With the Fermi level less than 5.67 eV above the valence-band top, or less than 0.56 eV below the conduction-band bottom, its energy is below zero, so it would form until it had pushed the Fermi level back.", "The level (−2/−3) lies inside r²SCAN's own conduction band, and would leave the gap if it moved with that edge to HSE06's. Its structure at a charge of −1 isn't described here, and may differ by bonds that are broken or made. Each charge's spin was chosen at a k-point that splits degenerate levels, and in PBEsol unless another came close there, so a higher one may be the true one. Only the nearest neighbours are listed, so longer bonds may be left out. HSE06 often makes so wide a gap too narrow, by a few tenths of an eV or, in the widest, by over 2 eV, so levels may lie further from one edge or both than is given, and one just inside the true gap may be missed. The edges' error also passes into the formation energies of charged states, and of those with a shallow or localised carrier."]}, "run_times": {"this_property": ["Our DFT code, r²SCAN single point (48 atoms, 12 k-points): 8 s on 16 vCPUs (AMD EPYC).", "Our DFT code, HSE06 single point with band energies (48 atoms, 8 k-points, bands at 1 k-point): 7.0 min on 32 vCPUs (Intel Xeon).", "Our DFT code, r²SCAN single point with band energies (48 atoms, 3×3×3 k-mesh, bands at 4 k-points): 21 s on 16 vCPUs (Intel Xeon).", "Our DFT code, r²SCAN DFPT Γ-point phonons, permittivity and Born charges with their ground state (48 atoms, 12 k-points, further k-points of its own for the field's response): 6.0 min on 16 vCPUs (Intel Xeon).", "pydefect, finite-size charge corrections, 26 runs: 2 to 3 s each on 4 vCPUs, summing to 62 s.", "Our DFT code, r²SCAN single point, 6 runs (48 atoms, 1 k-point): from 11 s (charged cell) to 78 s (spin-polarised, charged cell) on 4 vCPUs (Intel Xeon), summing to 4.0 min.", "Its runs, timed or not, include those on the perfect crystal, and any on an element, but not those behind its hull of competing phases."]}}